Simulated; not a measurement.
{"formula": "Li3Tl3CdBr8", "space_group": "R-3m", "property": "effective masses", "method": {"name": "r²SCAN+rVV10 without spin–orbit coupling or phonons, as the bare bands' conductivity masses, averaged over each edge's carriers at 300 K", "program": "The DFT code and BoltzTraP2 26.3.1", "known_error": "Without spin–orbit coupling, masses in compounds of Tl, Pb, Bi, Po or At can be far off, and in our tests on two lead chalcogenides were about four times the measured ones or more."}, "notes": ["A carrier's mass is the harmonic mean over directions.", "The distance to the next band is the least at one k-point, among the states within 0.1 eV of the edge.", "Spin–orbit coupling on its heavy atoms can change the masses markedly.", "Coordinates of k are in the reciprocal axes of the conventional cell.", "The remaining notes are on the crystal's structure and ground state.", "Without spin–orbit coupling, the gap in r²SCAN+rVV10 of a halide of Tl or Pb is typically about 10% too narrow.", "With spin–orbit coupling a gap in r²SCAN+rVV10 is usually too narrow, so it needn't be nearer the real one than the gap without."], "structure": {"cell": {"a": 8.032, "c": 22.887}, "sites": [["Li", "9d", 0.5, 0, 0.5], ["Tl", "9e", 0.5, 0, 0], ["Cd", "3b", 0, 0, 0.5], ["Br", "6c", 0, 0, 0.2319], ["Br", "18h", 0.1648, 0.8352, 0.1004]], "relaxed_in": "r²SCAN+rVV10", "starting_structure": "a calculated one from the Alexandria database"}, "values": {"electron_mass_mₑ": 0.43, "electron_masses_by_direction_mₑ": {"in the ab plane": 0.46, "along c": 0.37}, "electron_density_of_states_mass_mₑ": 0.42, "effective_density_of_conduction_states_at_300_K_per_cm3": 6.8e+18, "conduction_bottom_at": "Γ", "distance_to_the_next_conduction_band_eV": 0.78, "hole_mass_mₑ": 0.74, "hole_masses_by_direction_mₑ": {"in the ab plane": 2.2, "along c": 0.32}, "hole_density_of_states_mass_mₑ": 1.2, "effective_density_of_valence_states_at_300_K_per_cm3": 3.2e+19, "valence_top_at": "zone-boundary point k = (0, 0, 1.5)", "distance_to_the_next_valence_band_eV": 0.51}, "ground_state": {"method": "r²SCAN+rVV10", "program": "dft", "energy_above_hull_meV_per_atom": 44, "magnetic_order": "none"}, "run_times": {"this_property": ["r²SCAN+rVV10 single point with band energies (15 atoms, 25 k-points, bands at 19 k-points): 25 s on 4 vCPUs (Intel Xeon).", "r²SCAN+rVV10 single point with band energies, 5 runs (15 atoms, 25 k-points): from 8 s (bands at 130 k-points) to 28 s (bands at 320 k-points) on 16 vCPUs, summing to 87 s.", "BoltzTraP2, band interpolation and Boltzmann transport (15 atoms, 4 bands, 367 irreducible k-points): 8 s on 4 vCPUs (AMD EPYC).", "Together these used 25 vCPU-minutes."]}}